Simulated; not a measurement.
{"formula": "Sc2RhGa8", "space_group": "P4/mmm", "property": "plasma frequency and Fermi velocity", "method": {"name": "r²SCAN", "program": "The DFT code and BoltzTraP2 26.3.1", "known_error": "In our tests on 28 metals, its plasma frequencies missed the measured ones by 13% in the median and were mostly too high, most of all in the magnets Fe and FeSn, at 1.7 and 2.6 times the measured."}, "notes": ["BoltzTraP2 interpolated the bands from 276 irreducible k-points. The sums over the Fermi surface are at 300 K, without spin–orbit coupling. The plasma frequency is Drude's, unscreened. All electrons are taken to have one mean free path λ, which isn't calculated. Correlations that make electrons heavier are left out."], "values": {"plasma_frequency_eV": 5.15, "rms_fermi_velocity_1e5_m_per_s": 7.58, "resistivity_times_mean_free_path_1e-16_ohm_m2": 15.0, "lowest_plasma_frequency_eV": 4.19, "highest_plasma_frequency_eV": 5.56, "resistivity_times_mean_free_path_along_best_axis_1e-16_ohm_m2": 13.1, "resistivity_times_mean_free_path_along_worst_axis_1e-16_ohm_m2": 20.8}, "structure": {"cell": {"a": 4.145, "c": 10.768}, "sites": [["Sc", "2g", 0, 0, 0.3133], ["Rh", "1a", 0, 0, 0], ["Ga", "2e", 0, 0.5, 0.5], ["Ga", "2h", 0.5, 0.5, 0.3076], ["Ga", "4i", 0, 0.5, 0.1295]], "relaxed_in": "r²SCAN", "starting_structure": "a calculated one from the Alexandria database"}, "ground_state": {"method": "r²SCAN", "program": "dft", "energy_above_hull_meV_per_atom": 0, "magnetic_order": "none"}, "notes_on_the_results": {"notes": ["The plasma frequency is 5.56 eV in the ab plane and 4.19 along c, with a root mean square of 5.15. On their own k-mesh, these sums have 0.30 states per eV and atom at the Fermi level.", "The resistivity times λ is 13.1 × 10⁻¹⁶ Ω m² in the ab plane and 20.8 along c, with a harmonic mean of 15.0."]}, "run_times": {"this_property": ["r²SCAN single point with band energies (11 atoms, 256 k-points, bands at 50 k-points): 12 s on 4 vCPUs (AMD EPYC).", "r²SCAN single point with band energies, 4 runs (11 atoms, 256 k-points): from 9 s (bands at 126 k-points) to 16 s (bands at 320 k-points) on 16 vCPUs (AMD EPYC), summing to 50 s.", "BoltzTraP2, band interpolation and Boltzmann transport, 3 runs (11 atoms, 6 bands): from 7 s (50 irreducible k-points) to 8 s (126 irreducible k-points) on 4 vCPUs (AMD EPYC), summing to 22 s.", "Together these used 16 vCPU-minutes."]}}